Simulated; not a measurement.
{"formula": "LaNiAuSi2", "space_group": "I-4m2", "property": "Mössbauer parameters", "of": {"nucleus": "197Au"}, "method": {"name": "r²SCAN", "program": "dft", "known_error": "Those of linear gold(I) were 11 to 38% too small, and those of square-planar gold(III) up to 1.9 mm/s off, most of all where the measured one is near zero."}, "notes": ["Spin–orbit coupling is left out, which can move the gradients at and beside Au. In our tests it moved some heavy elements' by next to nothing, and Bi's in Bi₂Se₃ by over half.", "The line was fitted to shifts from −1.47 to +2.45 mm/s, so one outside that range may be further off."], "structure": {"cell": {"a": 4.228, "c": 10.012}, "sites": [["La", "2a", 0, 0, 0], ["Ni", "2c", 0, 0.5, 0.25], ["Au", "2d", 0, 0.5, 0.75], ["Si", "4e", 0, 0, 0.3787]], "relaxed_in": "r²SCAN", "starting_structure": "a calculated one from the Open Quantum Materials Database"}, "values": {"sites": {"Au": {"isomer_shift_mm_per_s": null, "quadrupole_splitting_mm_per_s": -0.41, "Vzz_1e21_V_per_m2": -3.87, "asymmetry": 0, "Vzz_axis": "along c"}}}, "ground_state": {"method": "r²SCAN", "program": "dft", "energy_above_hull_meV_per_atom": 63, "magnetic_order": "none"}, "notes_on_the_results": {"notes": ["The parameters are for atoms at rest. Velocities are for the γ ray of 77.3 keV. The splitting has the sign of eQVzz, for the ground level's tabulated quadrupole moment Q of +547 mb (Stone, IAEA, INDC(NDS)-0833, 2021).", "At Au the isomer shift comes out as +3.37 mm/s.", "By Löwdin's projections in the DFT code, Au's d orbitals hold 9.51 electrons, and dxy + dx²−y² − (dxz + dyz)/2 − dz² is +0.02, with z along the axis of Vzz. These counts move charge from anions to cations, so they compare only between sites with like neighbours, and to about 0.03 electron. A positive imbalance makes Vzz more positive, but uneven p orbitals, which aren't counted, often outweigh it.", "The isomer shift is against a source in Pt, from the density at the nucleus by a straight line that is fitted to the measured shifts of 12 sites. It misses those by nearly a fifth of their range, so the shift isn't given as a value."]}, "run_times": {"this_property": ["r²SCAN single point with electric field gradients (5 atoms, 4,608 k-points): 26 s on 4 vCPUs (Intel Xeon).", "r²SCAN single point with electric field gradients on a coarser k-mesh as a check (5 atoms, 2,025 k-points): 18 s on 4 vCPUs (Intel Xeon).", "r²SCAN single point (5 atoms, 972 k-points): 18 s on 4 vCPUs (AMD EPYC).", "Together these used 4.1 vCPU-minutes."]}}